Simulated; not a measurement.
{"formula": "BiIrSe", "space_group": "P2_13", "property": "point defect", "of": {"defect": "Ir vacancy"}, "method": {"name": "r²SCAN supercell at one k-point, searched from several starting structures in PBEsol, corrected for its size, and set against HSE06's band edges", "program": "VASP 6.6.1, with our DFT code for the band edges and the permittivity, and pydefect 0.10.1 for the correction", "known_error": "This sort of defect wasn't checked systematically, but donors' levels deeper than 0.1 eV were 0.4 eV from measured ones on average, and anion vacancies' 0.6 eV; formation energies were 0.5 eV off for Schottky and Frenkel pairs, nearly all in halides, and a like calculation of neutral oxygen vacancies was 0.8 eV off."}, "notes": ["This method has missed carriers that trap themselves on low-spin Co in its oxides, so it may miss one on Ir here, and a level near a band edge may in truth be deeper.", "The remaining notes are on the crystal's structure and ground state.", "Without spin–orbit coupling, the gap in r²SCAN of a compound of Pb, Bi or Po can be far wider than the real one, as it is in PbTe and Bi₂Te₃.", "With spin–orbit coupling a gap in r²SCAN is usually too narrow, so it needn't be nearer the real one than the gap without."], "caution": "Some of these results are doubtful; see the notes after them.", "values": {"host_band_gap_eV": 1.18, "stable_charges": [0, -1, -2, -3], "further_charges_may_be_stable": true, "transition_levels": [{"charges": "0/-1", "above_valence_band_eV": 0.3, "below_conduction_band_eV": 0.88}, {"charges": "-1/-2", "above_valence_band_eV": 0.45, "below_conduction_band_eV": 0.73}, {"charges": "-2/-3", "above_valence_band_eV": 0.83, "below_conduction_band_eV": 0.34}], "formation_energy_with_fermi_level_at_valence_band_top_eV": {"0": 2.4, "-1": 2.7, "-2": 3.15, "-3": 3.98}, "formation_energy_with_fermi_level_in_mid_gap_eV": 1.97, "growth_for_these_energies": {"favours_the_defect": "most", "chemical_potentials_from_elements_at_0_K_eV": {"Ir": -0.25}, "in_equilibrium_with": ["elemental Bi", "solid Bi₂Se₃ from the Materials Project"]}, "opposite_growth": {"chemical_potentials_from_elements_at_0_K_eV": {"Ir": 0.0}, "in_equilibrium_with": ["elemental Ir"], "adds_to_formation_energy_eV": 0.25}, "unpaired_electrons": {"0": 1, "-1": 2, "-2": 1, "-3": 0}}, "structure": {"cell": {"a": 6.345}, "sites": [["Bi", "4a", 0.3703, 0.3703, 0.3703], ["Ir", "4a", 0.0132, 0.0132, 0.0132], ["Se", "4a", 0.6208, 0.6208, 0.6208]], "relaxed_in": "r²SCAN", "starting_structure": "a calculated one from the Materials Project"}, "ground_state": {"method": "r²SCAN", "program": "our DFT code", "energy_above_hull_meV_per_atom": 0, "magnetic_order": "none"}, "notes_on_the_results": {"notes": ["Charges from +3 to −3 were calculated, in a supercell of 48 atoms whose images lie 11.0 Å apart. There, at one mean-value k-point, away from Γ, VASP relaxed 21 defect structures with PBEsol, and then, with r²SCAN, the best at each charge that the defect held. A relaxation stops, often at its first step in the second functional, once it is predicted to gain under 4 meV more in the first or 8 meV in the second, and that gain is counted. One that runs out of steps may have up to 50 meV left. The size correction (after Kumagai and Oba) uses a static permittivity of 27.", "Aligned by the mean electrostatic potential, HSE06's valence-band top lies 0.25 eV below r²SCAN's, and its conduction-band bottom 0.14 eV above r²SCAN's, whose gap is 0.78 eV with the supercell's settings. These values leave out spin–orbit coupling, which narrows the ground state's gap by 0.16 eV. Unless it is said below, a deep level stays put while those edges move, so its depth changes by that edge's shift.", "At a charge of 0 and −1 the hole has a wide orbital made of the band's own states, so that hole's energy is counted from the valence-band top, and moves with it from r²SCAN to HSE06.", "At a charge of 0, with one unpaired electron and 40% of the atoms' spin on two Bi and two Ir, its 3 nearest Se (at first 2.57 Å away) move about 0.05 Å outwards, and its 3 nearest Bi (at first 2.70 Å away) move about 0.05 Å inwards. At a charge of −1, with two unpaired electrons and 50% of the atoms' spin on three Bi and four Ir, its 3 nearest Se (at first 2.57 Å away) move about 0.05 Å outwards, and its 3 nearest Bi (at first 2.70 Å away) move about 0.1 Å inwards. At a charge of −2, with one unpaired electron, its 3 nearest Se (at first 2.57 Å away) move about 0.05 Å outwards, and its 3 nearest Bi (at first 2.70 Å away) move about 0.1 Å inwards. At a charge of −3, its 3 nearest Se (at first 2.57 Å away) move about 0.05 Å outwards, and its 3 nearest Bi (at first 2.70 Å away) move about 0.15 Å inwards.", "The following capture's numbers are only for information, and aren't settled, since a carrier has a wide orbital, which so small a cell confines. At a charge of −1 the defect can capture an electron from the conduction-band bottom, which frees 0.73 eV. The atoms then move, by 1.3 amu^½ Å in mass-weighted distance, and give 0.06 eV to phonons, so the emission peaks at 0.67 eV. Of that relaxation, 0.02 eV is the correction for the cell's size, mostly for the ions' polarisation beyond it. The motion and its forces are only those within the cell. They relax too little within the cell for the phonons' energy to be told from noise, but by a classical estimate the band is 0.13 eV wide at half its height at 300 K. As it came, that energy is 16 meV, for a Huang–Rhys factor of 3.5, which is only for information. The two states' parabolas cross 2.0 eV up, which is the classical barrier to capture without light. Any error in HSE06's gap passes into these energies.", "These further numbers aren't settled. A state at a charge of +3 isn't counted, since a carrier is too loosely held for this method to be trusted on its energy. If it is counted, then by r²SCAN's own states, at +3, +2, +1, 0, −1, −2 and −3, (+3/0) lies 0.04 eV above the valence-band top. A carrier in a wide orbital is counted from its band edge there, and moves with it from r²SCAN to HSE06. The energy of so spread a hole depends on the cell. At its one k-point, the perfect crystal's highest filled level lies 0.26 eV below the valence-band top.", "Two or more of the vacancy's holes can bond the anions around it in many ways, and the search began from few of those. In our tests on cations' vacancies a wider one lowered some states by over 1 eV, and changed the stable charges of 25 of 38, mostly by adding a positive one low in the gap. So at the charges that hold that many holes the energy may be too high, and a stable charge or a level may be missing or wrong. The charge +1 would be stable if its energy weren't taken to move with the valence-band top from r²SCAN to HSE06. In our runs HSE06 gave about two thirds of such defects a positive charge, so any level near that band may be wrong, and +1 may be stable.", "These numbers aren't settled, and are only for information. With the Fermi level at the valence-band top, the formation energy came out at 2.42 eV at a charge of +1.", "The charge −1 is stable by only 0.07 eV, which is within this method's error, so it may not be stable at all. Each charge's spin was chosen in PBEsol, at a k-point that splits degenerate levels, so a higher one may be the true one."]}, "run_times": {"this_property": ["Our DFT code, HSE06 single point with band energies (12 atoms, 54 k-points, bands at 4 k-points): 85 s on 16 vCPUs (AMD EPYC).", "Our DFT code, HSE06 single point (12 atoms, 54 k-points): 32 s on 16 vCPUs (AMD EPYC).", "Our DFT code, r²SCAN single point with band energies (12 atoms, 5×5×5 k-mesh, bands at 4 k-points): 17 s on 4 vCPUs (AMD EPYC).", "Our DFT code, r²SCAN DFPT Γ-point phonons, permittivity and Born charges with their ground state (12 atoms, 5×5×5 k-mesh, further k-points of its own for the field's response): 78 s on 16 vCPUs (AMD EPYC).", "pydefect, finite-size charge corrections, 26 runs: 2 to 4 s each on 4 vCPUs, summing to 71 s.", "Its runs, timed or not, include those on the perfect crystal, and any on an element, but not those behind its hull of competing phases."]}}